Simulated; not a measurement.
{"formula": "VRh4Pt3", "space_group": "I4/mmm", "property": "orbital make-up of the electronic states", "method": {"name": "r²SCAN, with Löwdin's projections of the states", "program": "our DFT code", "known_error": "In our tests on 61 crystals, our DFT code and VASP agreed within 0.05 eV on a centre and 1 point on a share nine times in ten, but another choice of orbitals often changes a share by 10 to 60% of itself, and typically moves a centre by 0.1 eV, or by 0.3 for an early metal's d and 0.7 for a metal's p."}, "notes": ["Our DFT code projects the states on free atoms' orbitals, made orthogonal by Löwdin's method, and our own script averages over energy, so counts and shares are approximate.", "A shell's centre is the mean energy of the middle 80% of its filled states, over all its element's atoms, and its marks are the means around their 10% and 90% points. Its count includes its share of the bonds, so a formally empty shell has one too.", "Energies are from the Fermi level, and states are counted down to −12 eV, or −17 for V 3d. A shell may have gaps between its marks, so its centre is a mean and needn't be a level. Weight in a distant band can pull a mark far out, and the centre too.", "Densities of states are of both spins, and are converged to about 5%, except beside narrow peaks and in dips. Those at the Fermi level are averaged over about 0.1 eV, so beside a steep edge they take in its tail.", "The rest of the states lies in shells that aren't named, such as most elements' outer s, or in no orbital, as between the atoms. Most metals' empty p shells aren't projected on, so their neighbours' counts and shares take in part of that weight.", "These states are calculated without spin–orbit coupling, which would split Pt 5d."], "values": {"filled_shells": {"V 3d": {"electrons_per_atom": 3.7, "centre_eV": -2.58, "lower_mark_eV": -5.6, "upper_mark_eV": -0.7}, "Rh 4d": {"electrons_per_atom": 8.2, "centre_eV": -2.97, "lower_mark_eV": -5.8, "upper_mark_eV": -0.7}, "Pt 5d": {"electrons_per_atom": 8.8, "centre_eV": -3.94, "lower_mark_eV": -6.1, "upper_mark_eV": -1.1}}, "states_at_the_fermi_level_per_eV_per_atom": 0.68, "mean_states_per_eV_per_atom_in_ranges_from_the_fermi_level": {"−1.5 to 0 eV": 1.12, "−0.3 to 0 eV": 0.85, "0 to 0.3 eV": 0.78, "0 to 1.5 eV": 1.12}, "shares_at_the_fermi_level_percent": {"Rh 4d": 59, "Pt 5d": 26, "V 3d": 7, "the rest": 8}, "states_at_the_fermi_level_per_eV_per_atom_of_its_element": {"V 3d": 0.39, "Rh 4d": 0.8, "Pt 5d": 0.48}}, "structure": {"cell": {"a": 3.84, "c": 15.36}, "sites": [["V", "2a", 0, 0, 0], ["Rh", "8g", 0, 0.5, 0.1186], ["Pt", "2b", 0, 0, 0.5], ["Pt", "4e", 0, 0, 0.2544]], "relaxed_in": "r²SCAN", "starting_structure": "a calculated one from the Alexandria database"}, "ground_state": {"method": "r²SCAN", "program": "our DFT code", "energy_above_hull_meV_per_atom": 17, "magnetic_order": "none"}, "notes_on_the_results": {"notes": ["Within 1.5 eV of the Fermi level the density of states, per eV and atom and averaged over about 0.1 eV, is highest (1.51) at +0.50 eV. Within 1.5 eV of the Fermi level it is lowest (0.67) at +0.05 eV."]}, "run_times": {"this_property": ["Our DFT code, r²SCAN single point with density of states (8 atoms, 10×10×10 k-mesh, 18×18×18 k-mesh for the density of states): 27 s on 16 vCPUs (AMD EPYC)."]}}